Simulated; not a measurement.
{"formula": "Co3AuSi6", "space_group": "R-3m", "property": "optical response and colour of a metal", "method": {"name": "r²SCAN", "program": "dft", "known_error": "In our tests on 21 metals, its reflectance near 633 nm missed the measured one by 4 percentage points in the median, but by 19 to 28 in copper, TiN and AuAl₂, and in an earlier test by 38 in VN."}, "notes": ["The spectrum is that of independent particles, without local fields or spin–orbit coupling. The free electrons' damping isn't calculated, but taken as 0.1 eV. The transitions between bands are smeared by 0.1 eV, and their lifetimes, which would smooth peaks and dips, are left out.", "A reflectance is a flat surface's at normal incidence, and the colour is that of its mirror reflection in daylight. They and ε are means over polarisations. The film is free-standing and has that mean ε, and the sunlight is AM1.5G. The sphere is far smaller than the wavelength, and a value for a range is a mean over photon energy. The dip is the lowest clear local minimum from 390 to 750 nm, and its place is only rough.", "The lowest plasmon is taken as the first energy at which ε₁ rises through zero with an ε₂ under 2, or under 5 if that zero is sharp. The strongest peak of energy loss can lie far higher. Over 8 eV ε₁ often grazes zero, so the plasmon can be many eV wide, and another zero could have counted. Its energy hasn't been tested against measurement.", "The remaining notes are on the crystal's structure and ground state.", "r²SCAN puts the magnetic metals Cr, Fe and Co too low in energy beside many of their compounds, so one that has been made can seem unstable, most of all where that element is among its competing phases."], "values": {"unscreened_plasma_energy_of_free_electrons_eV": 5.3, "least_unscreened_plasma_energy_over_polarisations_eV": 2.55, "polarisation_of_plasmon_and_onset": "across c", "lowest_plasmon_eV": 19.55, "interband_onset_eV": null, "reflectance_percent": {"450 nm": 38, "550 nm": 42, "633 nm": 46, "650 nm": 48}, "permittivity_at_633_nm": {"ε1": 2.0, "ε2": 11}, "dip_in_reflectance": {"wavelength_nm": 420, "reflectance_percent": 37}, "interband_ε2": {"0.5 eV": 41, "0.75 eV": 30, "1 eV": 17, "1.25 eV": 14, "1.5 eV": 11, "2 eV": 10, "3 eV": 11, "5 eV": 11}, "colour_CIELAB": {"L*": 71, "a*": 2, "b*": 5, "C*": 5}, "sunlight_absorbed_by_an_opaque_piece_percent": 46, "daylight_through_a_10_nm_film_percent": 38, "width_of_hyperbolic_range_eV": 0.03, "absorption_of_a_small_sphere_in_water_um2_per_um3": {"400 to 700 nm": 17, "700 to 1350 nm": 6.7}, "mean_interband_ε2_from_800_to_2500_nm": 21}, "structure": {"cell": {"a": 3.68, "c": 34.338}, "sites": [["Co", "3a", 0, 0, 0], ["Co", "6c", 0, 0, 0.4257], ["Au", "3b", 0, 0, 0.5], ["Si", "6c", 0, 0, 0.067], ["Si", "6c", 0, 0, 0.2169], ["Si", "6c", 0, 0, 0.3586]], "relaxed_in": "r²SCAN", "starting_structure": "a guess, made by putting other elements into another crystal's structure, and relaxing or resizing it with learned potentials"}, "ground_state": {"method": "r²SCAN", "program": "dft", "energy_above_hull_meV_per_atom": 53, "magnetic_order": "none"}, "notes_on_the_results": {"notes": ["The free electrons' plasma energy is 5.30 eV (6.2 across c and 2.6 along c). The plasmon is given for light polarised across c, where the crystal conducts best. That polarisation's ε₁ first rises through zero at 2.26 eV, but with an ε₂ of 9.4 that is too damped to count as a plasmon. The lowest zero that is sharp, or has little loss, is the plasmon at 19.55 eV.", "Up to 8 eV, the mean ε₂ of the transitions between bands has a local peak of 15 at 3.5 eV. For light polarised across c, the ε₂ of the transitions between bands is already over 1 at 0.3 eV, the lowest energy that is looked at, so no onset is given. A clear window, in which it stays under 1 just above the plasmon, is looked for only where the plasmon lies under 5 eV.", "At 633 nm, by axis, ε is −2.9 + 10i across c and 12 + 11i along c. Depending on the polarisation, it reflects 49% across c and 40% along c, a contrast of 10 points by the unrounded values.", "The absorption of a small sphere of it in water has no strong, clear peak between 0.5 and 5 eV, but rises to 41 μm² per μm³ by 5 eV. The sphere's plasmon needs ε₁ near −3.5 and a small ε₂.", "From 1.03 eV to 2.26 eV, ε₁ is negative for one polarisation and positive for another, and that is the widest of several such stretches. But to count as hyperbolic it has to be larger in size than ε₂ in both, and no such range is 0.05 eV wide. Within that stretch it comes nearest at 1.38 eV, where ε is −15 + 14i across c and 9.5 + 9.1i along c."]}, "run_times": {"this_property": ["r²SCAN single point with independent-particle optics (10 atoms, 432 k-points, 107 bands, k·p interpolation between the k-points): 66 s on 4 vCPUs (AMD EPYC)."]}}